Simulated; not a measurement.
{"formula": "Ca5Hg3", "space_group": "I4/mcm", "property": "electric field gradients and quadrupole couplings", "method": {"name": "r²SCAN", "program": "dft", "known_error": "These runs use's own PAW data, which differ from the ground state's."}, "notes": ["The gradients are for atoms at rest. Vzz is the tensor's principal value of largest size. A coupling is the size of eQVzz/h, for the isotope's tabulated quadrupole moment Q (Stone, IAEA, INDC(NDS)-0833, 2021). A site's number counts its element's sites in the structure's order.", "Spin–orbit coupling is left out, which can move the gradients at and beside Hg. In our tests it moved some heavy elements' by next to nothing, and Bi's in Bi₂Se₃ by over half."], "caution": "Some of these results are doubtful; see the notes after them.", "structure": {"cell": {"a": 8.181, "c": 14.667}, "sites": [["Ca", "4c", 0, 0, 0], ["Ca", "16l", 0.1659, 0.6659, 0.1469], ["Hg", "4a", 0, 0, 0.25], ["Hg", "8h", 0.3676, 0.8676, 0]], "relaxed_in": "r²SCAN", "starting_structure": "a measured one from the Crystallography Open Database"}, "values": {"sites": {"Ca1": {"Vzz_1e21_V_per_m2": 1.39, "asymmetry": 0.0, "isotope": "43Ca", "quadrupole_coupling_size_MHz": 1.37, "highest_NQR_line_MHz": 0.293}, "Ca2": {"Vzz_1e21_V_per_m2": 0.44, "asymmetry": 0.83, "isotope": "43Ca", "quadrupole_coupling_size_MHz": 0.432, "highest_NQR_line_MHz": 0.086}, "Hg1": {"Vzz_1e21_V_per_m2": 3.44, "asymmetry": 0.0, "Vzz_axis": "along c (towards a neighbouring Ca)", "isotope": "201Hg", "quadrupole_coupling_size_MHz": 32.2, "highest_NQR_line_MHz": 16.1}, "Hg2": {"Vzz_1e21_V_per_m2": -10.2, "asymmetry": 0.83, "Vzz_axis": "at right angles to c (towards a neighbouring Hg)", "isotope": "201Hg", "quadrupole_coupling_size_MHz": 95.8, "highest_NQR_line_MHz": 53.1}}}, "ground_state": {"method": "r²SCAN", "program": "dft", "energy_above_hull_meV_per_atom": 8, "magnetic_order": "none"}, "notes_on_the_results": {"notes": ["At Ca1 and Ca2, a coarser mesh of k-points may change the gradient by up to a quarter, or by 0.04 × 10²¹ V/m² where it is small.", "We haven't compared a gradient at Hg1 and Hg2 with measurement, so the known error doesn't cover it.", "Where the asymmetry is near 1, Vzz's sign and axis say little.", "The remaining notes are on the crystal's structure and ground state.", "Learned potentials relaxed some other structures of this formula and put them higher, and DFT didn't calculate them, so one may still be lower."]}, "run_times": {"this_property": ["r²SCAN single point with electric field gradients (16 atoms, 432 k-points): 2.0 min on 4 vCPUs (Intel Xeon).", "r²SCAN single point with electric field gradients on a coarser k-mesh as a check (16 atoms, 200 k-points): 85 s on 4 vCPUs (Intel Xeon).", "Together these used 14 vCPU-minutes."]}}